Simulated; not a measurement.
{"formula": "MgCrF4", "space_group": "C2/c", "property": "Bader charges", "method": {"name": "r²SCAN+U (U = 1 eV on Cr), with Bader's analysis of the density", "program": "our DFT code", "known_error": "In our tests on over 100 crystals, our DFT code's and VASP's mean charges of an element differed by 0.01 e in the median, and by about 0.3 e at most, in perchlorates, where our DFT code's match a calculation with all the electrons."}, "notes": ["A Bader charge is not an oxidation state: in a salt it's usually smaller, and in an alloy it also counts how the atoms share the space.", "Our own script averages the atoms' charges, and gives any maximum of the density on a bond between two like atoms of a non-metal or metalloid to those atoms.", "The remaining notes are on the crystal's structure and ground state.", "In our tests on five chlorides and bromides, the gap in r²SCAN with a U was up to 1.5 eV too narrow. We have tested no fluoride, whose gap may be several eV too narrow.", "r²SCAN+U can choose the wrong magnetic order, or give one to a crystal that really has none."], "caution": "The crystal's structure or ground state is in some doubt; see the notes after the results.", "values": {"mean_charges_e": {"Mg": 1.8, "Cr": 1.6, "F": -0.85}, "mean_basin_volumes_Å3": {"Mg": 4.6, "Cr": 11.2, "F": 13.8}}, "structure": {"cell": {"a": 11.004, "b": 5.626, "c": 4.952, "beta": 112.22}, "sites": [["Mg", "4e", 0, 0.1778, 0.25], ["Cr", "4c", 0.25, 0.25, 0], ["F", "8f", 0.1031, 0.1044, 0.6683], ["F", "8f", 0.1324, 0.3711, 0.1885]], "relaxed_in": "r²SCAN+U (U = 1 eV on Cr)", "starting_structure": "a calculated one from the Alexandria database"}, "ground_state": {"method": "r²SCAN+U", "program": "our DFT code", "energy_above_hull_meV_per_atom": 40, "magnetic_order": "ferromagnetic", "kind_of_order_is_decided_in_this_method": false}, "notes_on_the_results": {"notes": ["The remaining notes are on the crystal's structure and ground state.", "Learned potentials relaxed some other structures of this formula and put them higher, and DFT didn't calculate them, so one may still be lower.", "The lowest calculated mixture of competing phases rests on the fitted energy of Cr, with which that metal's compounds are usually off by 0.1 eV for each of its atoms, and seldom by over 0.3. Alloys and other metal-rich compounds of Cr are left out in r²SCAN+U, and one of them might lower the mixture.", "The magnetic order is undecided, since the lowest states are too close to rank with confidence.", "The gap depends on the order: in r²SCAN+U and on the same k-points, another state, with opposed spins and no net moment, has a gap that is 0.11 eV wider."]}, "run_times": {"this_property": ["Our DFT code, r²SCAN+U single point with Bader charges (12 atoms, 320 k-points, spin-polarised): 20 s on 16 vCPUs (AMD EPYC)."]}}